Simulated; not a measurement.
{"reaction": "YBr3 → YBr2 + Br", "what": "Loss of Br from yttrium tribromide as a radical, in the gas", "about": "Each species is calculated as one uncharged molecule in vacuum, in its lowest form found, whatever its form in a real solid, liquid or vapour. Molecules are chosen to fill series, and some have never been made.", "series": ["Loss of Br from MBr3 as a radical, in the gas", "Loss of X from YX3 as a radical, in the gas", "Loss of Br from YBrZ2 as a radical, in the gas", "Loss of Br from YBrₙ as a radical, in the gas"], "method": {"program": "The DFT code, in Gaussian basis sets, with all electrons and scalar relativity (X2C).", "structures": "Shapes, conformers and spins were searched with the learned potential OrbMol-v2. The lowest few of each spin were then relaxed in PBE0-D3(BJ), which also gave the harmonic vibrations. That used x2c-TZVPPall on C and H, and the energies' basis on other atoms.", "energies": "Single points on those structures, each with a search for lower electronic states, in x2c-TZVPPall (quadruple zeta from K on) with added diffuse functions, and with no counterpoise correction. Open shells are unrestricted, and so is a singlet where that lowers it. Each species has the spin that is lowest in ωB97M-V, which is the main method. ωB97M(2) is a double hybrid. Its second-order term can fail badly for a partly filled d shell, above all in the first row.", "CCSD(T)": "On restricted Hartree–Fock orbitals, in x2c-TZVPPall, plus MP2's change on going to x2c-QZVPPall with added diffuse functions. Hf to Hg instead have cc-pwCVTZ-PP and cc-pwCVQZ-PP, with core potentials. The valence is correlated, with any shells just under it, and the rest is frozen. It isn't extrapolated to a complete basis.", "thermal_terms": "An ideal gas at 1 bar, of rigid rotors with PBE0-D3(BJ)'s unscaled harmonic vibrations. The entropy of modes under about 100 cm⁻¹ is damped by Grimme's formula. Only one conformer counts, so entropies and free energies of floppy molecules are rough. All the methods share these terms, and the spin–orbit shift.", "charges_and_bond_orders": "Intrinsic charges and spin populations come from the DFT code's own form of intrinsic atomic orbitals, and bond orders are Wiberg–Mayer indices in similar orbitals.", "spin_orbit_coupling": "Its shift is that of self-consistent two-component PBE0, in a triple-zeta basis with spin–orbit core potentials on heavy atoms. A light degenerate radical has its first-order lowering instead, and a free F, Cl or Br atom has its hydride's shift plus that lowering (an atom's from the DFT code's built-in PBE atom)."}, "check_against_measurements": "This reaction counts as unchecked, as the check had too few cases like it. On 30 measured transition metals' bond enthalpies (nearly all to F, Cl or methyl, and none of them to Zr or Hf), ωB97M-V is off by a mean of 18 kJ/mol (4.8%), and passes the marks that were set beforehand.", "check_of_the_search": "Of 139 random reactions that were searched again, with 2.5 times the effort and other random starts, 0 of 263 species and 2 of 32 saddles came out over 4 kJ/mol lower. The largest fall in a barrier was 41 kJ/mol (13%). The reaction enthalpies moved by a mean of 0.1 kJ/mol (0.04%). That leaves out 1 whose repeat hadn't ended.", "products_less_reactants": {"enthalpy_at_298_K_kJ_per_mol": {"ωB97M-V": 446.3, "PBE0-D3(BJ)": 445.6, "r²SCAN-D4": 453.2, "ωB97M(2)": 445.0, "CCSD(T)": 450.8}, "agreement": "The 5 values agree on its sign. They span 8 kJ/mol, or 2% of ωB97M-V's.", "its_parts_kJ_per_mol": {"ωB97M-V electronic energy": 463.5, "spin–orbit shift": -15.5, "PBE0-D3(BJ) zero-point energy": -2.2, "heating to 298 K": 0.6}, "PBE0-D3(BJ)_entropy_at_298_K_J_per_mol_K": 137, "ωB97M-V_Gibbs_energy_at_1_bar_kJ_per_mol": {"298 K": 406, "500 K": 376, "700 K": 347}, "D3(BJ)_dispersion's_part_of_PBE0's_value_kJ_per_mol": 3.6}, "the_broken_bond_in_PBE0-D3(BJ)": {"ligand": "Br", "distances_Å": {"Y–Br": 2.58}, "bond_order": 0.99, "relaxed_force_constant_N_per_m": 168, "ligand's_intrinsic_charge_e": -0.4, "ligand's_Bader_charge_e": -0.69, "electronic_energy_to_part_the_unrelaxed_fragments_kJ_per_mol": 462, "their_relaxation_afterwards_kJ_per_mol": {"the rest": -1, "the ligand": 0}}, "ceilings_on_the_rate": {"method": "A rough ceiling, as no path was searched: the equilibrium constant, times the rate at which the two products would rejoin if every collision of hard spheres 5 Å across did so, and at most kT/h. A barrier to rejoining, a change of spin or the need to line up makes the real rate lower, perhaps by powers of ten. It's the forward rate alone, in the high-pressure limit, so a small molecule at a reactor's pressure can be far slower, and a surface far faster. The rates aren't checked against measurements, and an error of 10 kJ/mol changes one 8-fold at 300 °C. The methods share their entropies, whose error can be tenfold too, and isn't in the spread.", "200 °C": {"log10_of_the_rate_per_s": {"ωB97M-V": -32.3, "PBE0-D3(BJ)": -32.2, "r²SCAN-D4": -33.0, "ωB97M(2)": -32.1, "CCSD(T)": -32.8}, "spread_across_methods_in_powers_of_ten": 0.9, "in_ωB97M-V": {"set_by": "the products' parting", "ΔH_kJ_per_mol": 446, "log10_of_the_prefactor_of_exp(−ΔH/RT)_per_s": 16.9}}, "300 °C": {"log10_of_the_rate_per_s": {"ωB97M-V": -23.7, "PBE0-D3(BJ)": -23.6, "r²SCAN-D4": -24.3, "ωB97M(2)": -23.5, "CCSD(T)": -24.1}, "spread_across_methods_in_powers_of_ten": 0.7, "in_ωB97M-V": {"set_by": "the products' parting", "ΔH_kJ_per_mol": 445, "log10_of_the_prefactor_of_exp(−ΔH/RT)_per_s": 16.9}}, "400 °C": {"log10_of_the_rate_per_s": {"ωB97M-V": -17.6, "PBE0-D3(BJ)": -17.5, "r²SCAN-D4": -18.1, "ωB97M(2)": -17.5, "CCSD(T)": -17.9}, "spread_across_methods_in_powers_of_ten": 0.6, "in_ωB97M-V": {"set_by": "the products' parting", "ΔH_kJ_per_mol": 445, "log10_of_the_prefactor_of_exp(−ΔH/RT)_per_s": 16.9}}}, "species": [{"species": "YBr3", "name": "yttrium tribromide", "formula": "Br3Y", "spin": "singlet", "starts_relaxed": {"by the learned potential": 16, "by DFT, until clearly higher": 3}, "in_PBE0-D3(BJ)": {"bonds_to_the_centre": [{"ligand": "Br", "count": 3, "distances_Å": {"Y–Br": 2.58}, "bond_order": 0.99, "relaxed_force_constant_N_per_m": 168, "ligand's_intrinsic_charge_e": -0.4}], "angles_degrees": {"Br–Y–Br": [120]}, "centre's_charge_e": {"intrinsic": 1.2, "Bader": 2.08}, "dipole_moment_D": 0.0, "highest_filled_level_eV": -8.47, "orbital_gap_eV": 5.58, "zero_point_energy_kJ_per_mol": 5.5, "entropy_at_298_K_J_per_mol_K": 369, "strongest_harmonic_infrared_bands_[cm⁻¹,km/mol]": [[291, 177]], "atoms_Å": "Y 0.000 0.000 0.000; Br 1.235 -1.512 -1.686; Br 0.045 2.562 -0.297; Br -1.278 -1.050 1.980"}}, {"species": "YBr2", "name": "yttrium dibromide", "formula": "Br2Y", "spin": "doublet", "⟨S²⟩_in_ωB97M-V": 0.751, "starts_relaxed": {"by the learned potential": 8, "by DFT, until clearly higher": 3}, "in_PBE0-D3(BJ)": {"bonds_to_the_centre": [{"ligand": "Br", "count": 2, "distances_Å": {"Y–Br": 2.569}, "bond_order": 1.03, "relaxed_force_constant_N_per_m": 164, "ligand's_intrinsic_charge_e": -0.4}], "angles_degrees": {"Br–Y–Br": [129]}, "centre's_charge_e": {"intrinsic": 0.79, "Bader": 1.44}, "centre's_intrinsic_spin_population": 1.01, "dipole_moment_D": 2.92, "highest_filled_level_eV": -5.08, "orbital_gap_eV": 2.53, "zero_point_energy_kJ_per_mol": 3.3, "entropy_at_298_K_J_per_mol_K": 330, "strongest_harmonic_infrared_bands_[cm⁻¹,km/mol]": [[231, 11], [284, 71]], "atoms_Å": "Y 0.000 0.000 0.000; Br -2.404 -0.455 0.782; Br 1.485 -1.424 -1.538"}}, {"species": "Br", "name": "bromine atom", "formula": "Br", "smiles": "[Br]", "spin": "doublet", "⟨S²⟩_in_ωB97M-V": 0.752}], "run_times": ["search over shapes, conformers and spins, with the learned potential OrbMol-v2, 2 runs (3 to 4 atoms): 8 to 24 s each on 4 vCPUs (AMD EPYC).", "PBE0-D3(BJ) relaxations and vibrations, in the DFT code, 3 runs (1 to 4 atoms): 7 to 555 s each on 4 vCPUs (AMD EPYC, Intel Xeon).", "single points in four functionals, with PBE0's charges and bond orders, in the DFT code, 3 runs (1 to 4 atoms): 12 to 168 s each on 4 vCPUs (AMD EPYC, Intel Xeon).", "PBE0 single points without and with spin–orbit coupling, in the DFT code, 3 runs (2 to 4 atoms): 3 to 54 s each on 4 vCPUs (AMD EPYC).", "CCSD(T) in a triple-zeta basis, and MP2 in a quadruple-zeta one, in the DFT code (4 atoms): 27 s on 16 vCPUs (AMD EPYC).", "CCSD(T) in a triple-zeta basis, and MP2 in a quadruple-zeta one, in the DFT code (3 atoms): 70 s on 8 vCPUs (AMD EPYC).", "CCSD(T) in a triple-zeta basis, and MP2 in a quadruple-zeta one, in the DFT code (1 atoms): 4 s on 4 vCPUs (AMD EPYC).", "PBE0-D3(BJ) single points of the two unrelaxed fragments, in the DFT code (3 atoms): 22 s on 4 vCPUs (AMD EPYC)."]}